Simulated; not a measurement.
{"formula": "Fe3Sn", "space_group": "Pm-3m", "property": "electric field gradients and quadrupole couplings", "method": {"name": "r²SCAN", "program": "dft", "known_error": "In our tests on 74 crystals, none a known magnet or with a U, 83 quadrupole couplings lay typically 10% from the measured ones, but small ones can be far off, and in four salts with nearly degenerate d orbitals Fe's Mössbauer splittings were mostly 1.6 to 3 times too large."}, "notes": ["The gradients are for atoms at rest. Vzz is the tensor's principal value of largest size.", "Spin–orbit coupling is left out, which can move the gradients at and beside Sn. In our tests it moved some heavy elements' by next to nothing, and Bi's in Bi₂Se₃ by over half.", "The gradients are those of the magnetic state, whose order, uneven filling of the orbitals or slight distortion can give a site a gradient or an asymmetry that the structure's symmetry forbids. Where it makes a site's atoms differ, the largest is given.", "The remaining notes are on the crystal's structure and ground state.", "A real form can lie above another if it is made at high pressure or temperature. DFT can also misrank two forms, as r²SCAN puts rutile above anatase, and hcp Co above bcc.", "r²SCAN puts the magnetic metals Cr, Fe and Co too low in energy beside many of their compounds, so one that has been made can seem unstable, most of all where that element is among its competing phases. r²SCAN puts grey tin, the reference for Sn, about 0.1 eV per atom too far below white tin, the metal (against the real difference in Mehl et al., arXiv:2010.07168). So a metal's formation energy can be about 0.1 eV too high for each Sn atom, as our fit to measured intermetallics also finds, with a wide scatter. That changes its energy above the hull only where elemental Sn is a competing phase.", "r²SCAN can give a metal moments that are too large, or that the real one lacks, and can choose the wrong order."], "values": {"sites": {"Fe": {"Vzz_1e21_V_per_m2": -5.07, "asymmetry": 0.0, "Vzz_axis": "along ⟨100⟩"}, "Sn": {"Vzz_1e21_V_per_m2": 0.0}}}, "structure": {"cell": {"a": 3.825}, "sites": [["Fe", "3c", 0, 0.5, 0.5], ["Sn", "1a", 0, 0, 0]], "relaxed_in": "r²SCAN", "starting_structure": "a calculated one from the Alexandria database"}, "ground_state": {"method": "r²SCAN", "program": "dft", "energy_above_hull_meV_per_atom": 92, "magnetic_order": "ferromagnetic"}, "notes_on_the_results": {"notes": ["Among the atoms of Fe, Vzz lies along 3 different directions.", "By Löwdin's projections, Fe's d orbitals hold 6.77 electrons, and dxy + dx²−y² − (dxz + dyz)/2 − dz² is −0.09, with z along the axis of Vzz. These counts move charge from anions to cations, so they compare only between sites with like neighbours, and to about 0.03 electron. A positive imbalance makes Vzz more positive, but uneven p orbitals, which aren't counted, often outweigh it.", "The remaining notes are on the crystal's structure and ground state.", "Another structure of this formula, a measured one (COD 1538363) in space group P6_3/mmc, lies 28 meV per atom below the crystal."]}, "run_times": {"this_property": ["r²SCAN single point with electric field gradients (4 atoms, 19,652 k-points, spin-polarised): 35 s on 16 vCPUs (AMD EPYC).", "r²SCAN single point with electric field gradients (4 atoms, 6,750 k-points, spin-polarised): 27 s on 4 vCPUs (AMD EPYC).", "r²SCAN single point (4 atoms, 3,456 k-points, spin-polarised): 20 s on 4 vCPUs (AMD EPYC).", "Together these used 12 vCPU-minutes."]}}